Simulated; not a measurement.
{"reaction": "CdMe2 → CdMe + Me", "what": "Loss of Me from dimethylcadmium as a radical, in the gas", "ligands": {"Me": "methyl"}, "about": "Each species is calculated as one uncharged molecule in vacuum, in its lowest form found, whatever its form in a real solid, liquid or vapour. Molecules are chosen to fill series, and some have never been made.", "series": ["Loss of Me from MMe2 as a radical, in the gas", "Loss of X from CdX2 as a radical, in the gas"], "method": {"program": "The DFT code, in Gaussian basis sets, with all electrons and scalar relativity (X2C).", "structures": "Shapes, conformers and spins were searched with the learned potential OrbMol-v2. The lowest few of each spin were then relaxed in PBE0-D3(BJ), which also gave the harmonic vibrations. That used x2c-TZVPPall on C and H, and the energies' basis on other atoms.", "energies": "Single points on those structures, each with a search for lower electronic states, in x2c-TZVPPall (quadruple zeta from K on) with added diffuse functions, and with no counterpoise correction. Open shells are unrestricted, and so is a singlet where that lowers it. Each species has the spin that is lowest in ωB97M-V, which is the main method. ωB97M(2) is a double hybrid.", "CCSD(T)": "On restricted Hartree–Fock orbitals, in x2c-TZVPPall, plus MP2's change on going to x2c-QZVPPall with added diffuse functions. Hf to Hg instead have cc-pwCVTZ-PP and cc-pwCVQZ-PP, with core potentials. The valence is correlated, with any shells just under it, and the rest is frozen. It isn't extrapolated to a complete basis.", "thermal_terms": "An ideal gas at 1 bar, of rigid rotors with PBE0-D3(BJ)'s unscaled harmonic vibrations. The entropy of modes under about 100 cm⁻¹ is damped by Grimme's formula. Only one conformer counts, so entropies and free energies of floppy molecules are rough. All the methods share these terms, and the spin–orbit shift.", "charges_and_bond_orders": "Intrinsic charges and spin populations come from the DFT code's own form of intrinsic atomic orbitals, and bond orders are Wiberg–Mayer indices in similar orbitals.", "spin_orbit_coupling": "Its shift is that of self-consistent two-component PBE0, in a triple-zeta basis with spin–orbit core potentials on heavy atoms. A light degenerate radical has its first-order lowering instead, and a free F, Cl or Br atom has its hydride's shift plus that lowering (an atom's from the DFT code's built-in PBE atom)."}, "check_against_measurements": "Bonds like this one missed the check: ωB97M-V puts the first bonds of ZnEt2, CdMe2 and HgMe2 15 to 26% over their measured values, and CCSD(T) is high too. On 36 measured main-group bond enthalpies (nearly all to H, halogens or alkyls, and none of them to Ga or In), ωB97M-V is off by a mean of 10 kJ/mol (3.1%), and passes the marks that were set beforehand.", "check_of_the_search": "Of 139 random reactions that were searched again, with 2.5 times the effort and other random starts, 0 of 263 species and 2 of 32 saddles came out over 4 kJ/mol lower. The largest fall in a barrier was 41 kJ/mol (13%). The reaction enthalpies moved by a mean of 0.1 kJ/mol (0.04%). That leaves out 1 whose repeat hadn't ended.", "doubts": ["Some of these results are doubtful; see the notes after them."], "products_less_reactants": {"enthalpy_at_298_K_kJ_per_mol": {"ωB97M-V": 270.3, "PBE0-D3(BJ)": 254.0, "r²SCAN-D4": 238.8, "ωB97M(2)": 266.8, "CCSD(T)": 263.6}, "agreement": "The 5 values agree on its sign. They span 31 kJ/mol, or 12% of ωB97M-V's.", "its_parts_kJ_per_mol": {"ωB97M-V electronic energy": 283.2, "spin–orbit shift": 0.3, "PBE0-D3(BJ) zero-point energy": -17.1, "heating to 298 K": 3.9}, "PBE0-D3(BJ)_entropy_at_298_K_J_per_mol_K": 152, "ωB97M-V_Gibbs_energy_at_1_bar_kJ_per_mol": {"298 K": 225, "500 K": 192, "700 K": 160}, "D3(BJ)_dispersion's_part_of_PBE0's_value_kJ_per_mol": 4.0}, "the_broken_bond_in_PBE0-D3(BJ)": {"ligand": "Me", "distances_Å": {"Cd–C": 2.111}, "bond_order": 0.56, "relaxed_force_constant_N_per_m": 196, "ligand's_intrinsic_charge_e": -0.55, "ligand's_Bader_charge_e": -0.37, "electronic_energy_to_part_the_unrelaxed_fragments_kJ_per_mol": 307, "their_relaxation_afterwards_kJ_per_mol": {"the rest": -6, "the ligand": -35}}, "ceilings_on_the_rate": {"method": "A rough ceiling, as no path was searched: the equilibrium constant, times the rate at which the two products would rejoin if every collision of hard spheres 5 Å across did so, and at most kT/h. A barrier to rejoining, a change of spin or the need to line up makes the real rate lower, perhaps by powers of ten. It's the forward rate alone, in the high-pressure limit, so a small molecule at a reactor's pressure can be far slower, and a surface far faster. The rates aren't checked against measurements, and an error of 10 kJ/mol changes one 8-fold at 300 °C. The methods share their entropies, whose error can be tenfold too, and isn't in the spread.", "200 °C": {"log10_of_the_rate_per_s": {"ωB97M-V": -11.7, "PBE0-D3(BJ)": -9.9, "r²SCAN-D4": -8.2, "ωB97M(2)": -11.3, "CCSD(T)": -11.0}, "spread_across_methods_in_powers_of_ten": 3.5, "in_ωB97M-V": {"set_by": "the products' parting", "ΔH_kJ_per_mol": 270, "log10_of_the_prefactor_of_exp(−ΔH/RT)_per_s": 18.1}}, "300 °C": {"log10_of_the_rate_per_s": {"ωB97M-V": -6.5, "PBE0-D3(BJ)": -5.0, "r²SCAN-D4": -3.6, "ωB97M(2)": -6.2, "CCSD(T)": -5.9}, "spread_across_methods_in_powers_of_ten": 2.9, "in_ωB97M-V": {"set_by": "the products' parting", "ΔH_kJ_per_mol": 270, "log10_of_the_prefactor_of_exp(−ΔH/RT)_per_s": 18.1}}, "400 °C": {"log10_of_the_rate_per_s": {"ωB97M-V": -2.8, "PBE0-D3(BJ)": -1.6, "r²SCAN-D4": -0.4, "ωB97M(2)": -2.5, "CCSD(T)": -2.3}, "spread_across_methods_in_powers_of_ten": 2.4, "in_ωB97M-V": {"set_by": "the products' parting", "ΔH_kJ_per_mol": 269, "log10_of_the_prefactor_of_exp(−ΔH/RT)_per_s": 18.0}}}, "species": [{"species": "CdMe2", "name": "dimethylcadmium", "formula": "C2H6Cd", "spin": "singlet", "starts_relaxed": {"by the learned potential": 16, "by DFT, until clearly higher": 1}, "in_PBE0-D3(BJ)": {"bonds_to_the_centre": [{"ligand": "Me", "count": 2, "distances_Å": {"Cd–C": 2.111}, "bond_order": 0.56, "relaxed_force_constant_N_per_m": 196, "ligand's_intrinsic_charge_e": -0.55}], "angles_degrees": {"C–Cd–C": [180]}, "centre's_charge_e": {"intrinsic": 1.11, "Bader": 0.73}, "dipole_moment_D": 0.0, "highest_filled_level_eV": -6.87, "orbital_gap_eV": 6.48, "zero_point_energy_kJ_per_mol": 184.3, "entropy_at_298_K_J_per_mol_K": 306, "strongest_harmonic_infrared_bands_[cm⁻¹,km/mol]": [[128, 4], [541, 49], [713, 106], [3047, 47], [3135, 46]], "atoms_Å": "Cd 0.000 0.000 0.000; C -1.629 1.262 -0.460; H -2.338 1.299 0.369; H -1.282 2.278 -0.658; H -2.157 0.904 -1.346; C 1.631 -1.258 0.461; H 1.700 -2.081 -0.254; H 1.519 -1.683 1.460; H 2.569 -0.701 0.431"}}, {"species": "CdMe", "name": "methylcadmium", "formula": "CH3Cd", "spin": "doublet", "⟨S²⟩_in_ωB97M-V": 0.76, "starts_relaxed": {"by the learned potential": 16, "by DFT, until clearly higher": 3}, "in_PBE0-D3(BJ)": {"bonds_to_the_centre": [{"ligand": "Me", "count": 1, "distances_Å": {"Cd–C": 2.229}, "bond_order": 0.64, "relaxed_force_constant_N_per_m": 97, "ligand's_intrinsic_charge_e": -0.52}], "centre's_charge_e": {"intrinsic": 0.51, "Bader": 0.28}, "centre's_intrinsic_spin_population": 0.51, "dipole_moment_D": 0.07, "highest_filled_level_eV": -5.01, "orbital_gap_eV": 2.76, "zero_point_energy_kJ_per_mol": 89.0, "entropy_at_298_K_J_per_mol_K": 264, "strongest_harmonic_infrared_bands_[cm⁻¹,km/mol]": [[366, 5], [1044, 20], [1431, 5], [3060, 17], [3179, 13]], "atoms_Å": "Cd 0.000 0.000 0.000; C 0.387 0.814 -2.038; H -0.463 1.438 -2.310; H 1.306 1.396 -1.992; H 0.489 -0.031 -2.717"}}, {"species": "Me", "name": "methyl radical", "formula": "CH3", "smiles": "[CH3]", "spin": "doublet", "⟨S²⟩_in_ωB97M-V": 0.753}], "notes_on_the_results": {"doubts": ["ωB97M-V is 15% from this reaction's measured enthalpy, which is 234 kJ/mol by the data of Luo, Bond Dissociation Energies, CRC Handbook of Chemistry and Physics (2010), Tables 2 to 4. Either may be at fault."]}, "run_times": ["search over shapes, conformers and spins, with the learned potential OrbMol-v2, 3 runs (4 to 9 atoms): 14 to 23 s each on 4 vCPUs (AMD EPYC, Intel Xeon).", "PBE0-D3(BJ) relaxations and vibrations, in the DFT code, 3 runs (4 to 9 atoms): 14 to 61 s each on 4 vCPUs (AMD EPYC, Intel Xeon).", "single points in four functionals, with PBE0's charges and bond orders, in the DFT code, 3 runs (4 to 9 atoms): 15 to 52 s each on 4 vCPUs (AMD EPYC).", "PBE0 single points without and with spin–orbit coupling, in the DFT code, 3 runs (4 to 9 atoms): 3 to 6 s each on 4 vCPUs (AMD EPYC).", "CCSD(T) in a triple-zeta basis, and MP2 in a quadruple-zeta one, in the DFT code, 2 runs (5 to 9 atoms): 17 to 25 s each on 8 vCPUs (AMD EPYC).", "CCSD(T) in a triple-zeta basis, and MP2 in a quadruple-zeta one, in the DFT code (4 atoms): 4 s on 4 vCPUs (AMD EPYC).", "PBE0-D3(BJ) single points of the two unrelaxed fragments, in the DFT code (5 atoms): 3 s on 4 vCPUs (AMD EPYC)."]}